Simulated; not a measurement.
{"formula": "Sr3Pd2Cu4", "space_group": "C2/m", "property": "optical response and colour of a metal", "method": {"name": "r²SCAN", "program": "dft", "known_error": "In our tests on 21 metals, its reflectance near 633 nm missed the measured one by 4 percentage points in the median, but by 19 to 28 in copper, TiN and AuAl₂, and in an earlier test by 38 in VN."}, "notes": ["The spectrum is that of independent particles, without local fields or spin–orbit coupling. The free electrons' damping isn't calculated, but taken as 0.1 eV. The transitions between bands are smeared by 0.1 eV, and their lifetimes, which would smooth peaks and dips, are left out.", "A reflectance is a flat surface's at normal incidence, and the colour is that of its mirror reflection in daylight. They and ε are means over polarisations. The film is free-standing and has that mean ε, and the sunlight is AM1.5G. The sphere is far smaller than the wavelength, and a value for a range is a mean over photon energy.", "r²SCAN puts the filled d bands of Cu too high, so any transitions from them begin too low, in a true metal by some tenths of an eV.", "The lowest plasmon is taken as the first energy at which ε₁ rises through zero with an ε₂ under 2, or under 5 if that zero is sharp. The strongest peak of energy loss can lie far higher."], "values": {"unscreened_plasma_energy_of_free_electrons_eV": 4.75, "least_unscreened_plasma_energy_over_polarisations_eV": 3.72, "polarisation_of_plasmon_and_onset": "in the direction in which the crystal conducts best", "lowest_plasmon_eV": 7.06, "interband_onset_eV": null, "reflectance_percent": {"450 nm": 47, "550 nm": 46, "633 nm": 47, "650 nm": 47}, "permittivity_at_633_nm": {"ε1": 0.89, "ε2": 12}, "interband_ε2": {"0.5 eV": 10, "0.75 eV": 9.4, "1 eV": 13, "1.25 eV": 12, "1.5 eV": 9.5, "2 eV": 12, "3 eV": 8.6, "5 eV": 3.7}, "colour_CIELAB": {"L*": 74, "a*": 0, "b*": 0, "C*": 0}, "sunlight_absorbed_by_an_opaque_piece_percent": 46, "daylight_through_a_10_nm_film_percent": 35, "width_of_hyperbolic_range_eV": 0.0, "absorption_of_a_small_sphere_in_water_um2_per_um3": {"400 to 700 nm": 21, "700 to 1350 nm": 10}, "mean_interband_ε2_from_800_to_2500_nm": 11}, "structure": {"cell": {"a": 11.266, "b": 4.272, "c": 8.558, "beta": 101.99}, "sites": [["Sr", "2a", 0, 0, 0], ["Sr", "4i", 0.3314, 0, 0.3363], ["Pd", "4i", 0.3896, 0, 0.7258], ["Cu", "4i", 0.0514, 0, 0.3911], ["Cu", "4i", 0.2755, 0, 0.9488]], "relaxed_in": "r²SCAN", "starting_structure": "a calculated one from the Alexandria database"}, "ground_state": {"method": "r²SCAN", "program": "dft", "energy_above_hull_meV_per_atom": 46, "magnetic_order": "none"}, "notes_on_the_results": {"notes": ["The free electrons' plasma energy is 4.75 eV (5.2 at 31° from c, 5.2 along b and 3.7 at 43° from a). The plasmon is given for light polarised in the direction in which the crystal conducts best. With the transitions between bands, the lowest plasmon lies at 7.06 eV, where that polarisation's ε₁ rises through zero and ε₂, with the free electrons' part, is 0.95.", "Up to 8 eV, the mean ε₂ of the transitions between bands has local peaks of 15 at 1.1 eV and 12 at 2.3 eV. For light polarised in the direction in which the crystal conducts best, the ε₂ of the transitions between bands is already over 1 at 0.3 eV, the lowest energy that is looked at, so no onset is given. A clear window, in which it stays under 1 just above the plasmon, is looked for only where the plasmon lies under 5 eV.", "At 633 nm, by axis, ε is −3.8 + 12i at 30° from c, −3.0 + 14i along b and 9.4 + 9.6i at 42° from a. Depending on the polarisation, the reflectance runs from 36 to 53%, a contrast of 17 points.", "Between 0.5 and 5 eV, a small sphere of it in water absorbs with its most prominent peak at 1.12 eV, where its cross-section for each volume is 12 μm² per μm³ and ε is −2.7 + 4.1i for the polarisation that absorbs most. By 5 eV that cross-section has risen further, to 150. The sphere's plasmon needs ε₁ near −3.5 and a small ε₂.", "From 1.25 eV to 3.96 eV, ε₁ is negative for one polarisation and positive for another, and that is the widest of several such stretches. But to count as hyperbolic it has to be larger in size than ε₂ in both, and no such range is 0.05 eV wide. Within that stretch it comes nearest at 1.38 eV, where ε is −10 + 14i at 30° from c and 2.5 + 3.3i at 42° from a."]}, "run_times": {"this_property": ["r²SCAN single point with independent-particle optics (9 atoms, 300 k-points, 155 bands, k·p interpolation between the k-points): 2.9 min on 4 vCPUs (AMD EPYC)."]}}